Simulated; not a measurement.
{"formula": "NaEuPt2P2", "space_group": "P6_3/mmc", "property": "Bader charges", "method": {"name": "r²SCAN, with Bader's analysis of the density", "program": "our DFT code", "known_error": "In our tests on over 100 crystals, our DFT code's and VASP's mean charges of an element differed by 0.01 e in the median, and by about 0.3 e at most, in perchlorates, where our DFT code's match a calculation with all the electrons."}, "notes": ["A Bader charge is not an oxidation state: in a salt it's usually smaller, and in an alloy it also counts how the atoms share the space.", "Our own script averages the atoms' charges, and gives any maximum of the density on a bond between two like atoms of a non-metal or metalloid to those atoms.", "Electrons between the atoms, as in an electride, count as an atom's unless the density has a maximum there.", "The values leave out spin–orbit coupling.", "The remaining notes are on the crystal's structure and ground state.", "r²SCAN puts Eu's filled 4f levels too high, which narrows the gap of a compound of divalent Eu or closes it, and its volume can be 5% too small. It also binds trivalent Eu too weakly, by about 0.6 eV for each Eu atom beyond its usual error, in our test against measurement.", "r²SCAN can choose the wrong magnetic order in a metal."], "caution": "The crystal's structure or ground state is in some doubt; see the notes after the results.", "structure": {"cell": {"a": 4.018, "c": 17.441}, "sites": [["Na", "2a", 0, 0, 0], ["Eu", "2b", 0, 0, 0.25], ["Pt", "4f", "1/3", "2/3", 0.1235], ["P", "4f", "1/3", "2/3", 0.631]], "relaxed_in": "r²SCAN", "starting_structure": "a calculated one, made by putting other elements into a structure from the Materials Project or the Crystallography Open Database and relaxing it with the learned potential PET-OMat"}, "values": {"mean_charges_e": {"Na": 0.85, "Eu": 1.49, "Pt": -0.76, "P": -0.41}, "mean_basin_volumes_Å3": {"Na": 9.3, "Eu": 18.1, "Pt": 26.4, "P": 20.8}}, "ground_state": {"method": "r²SCAN", "program": "our DFT code", "energy_above_hull_meV_per_atom": 64, "magnetic_order": "ferromagnetic", "kind_of_order_is_decided_in_this_method": false}, "notes_on_the_results": {"notes": ["The remaining notes are on the crystal's structure and ground state.", "The magnetic order is undecided, since the lowest states are too close to rank with confidence."]}, "run_times": {"this_property": ["Our DFT code, r²SCAN single point with Bader charges (12 atoms, 432 k-points, spin-polarised): 80 s on 16 vCPUs (Intel Xeon)."]}}